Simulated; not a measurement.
{"material": "amorphous Zr₆₂Ta₂₄Hf₁₄ oxide", "nominal_atomic_percent": {"Hf": 4.49, "O": 67.95, "Ta": 7.69, "Zr": 19.87}, "how_its_cells_were_made": "The learned potential PET-MAD-S 1.6 cooled 6 melts of about 102 atoms (starting temperature 3900 to 4500 K) at 85 to 98 K/ps, with its pressure corrected to DFT's, to 45% of their starting temperature, and then to 300 K in a few ps. VASP, in r²SCAN+rVV10 without spin, then relaxed each glass's atoms and volume at 0 K. Springs kept the hot anions from pairing. So fast a quench leaves more disorder than a real glass has, and the composition may really crystallise or unmix.", "cells": 6, "density": {"method": "The volume that VASP's r²SCAN+rVV10 gave after the learned potential's quench.", "known_error": "It was 4% from the measured density (root mean square) in 45 oxide glasses and dense films.", "g_per_cm3": 6.8}, "thermal_conductivity": {"method": "Calculated by the harmonic theory of Allen and Feldman, in r²SCAN+rVV10 without spin, by our plane-wave PAW DFT code. That relaxed each cell's atoms again at its volume, to 0.003 eV/Å, and found its force constants by perturbation theory, at 500 eV and Γ. They were interpolated to 4×4×4 wavevectors, with the long-ranged forces of the Born charges. A mode's diffusivity sums its couplings to the others by the heat flux, and we gave that sum's delta function a Gaussian's standard deviation of 1.1 meV, which is four spacings of the lower half of the modes. The modes have Bose–Einstein statistics, and the structure is frozen at every temperature. Anharmonicity, the long free paths of sound waves, any electrons' heat and a film's interfaces are left out.", "known_error": "It usually reads low, and it failed its check on films. For about 55 bulk oxide glasses at room temperature, it gave a median 0.8 of the measured value, and 0.65 to 1.1 for eight in ten. About a quarter of those were measured as diffusivities, which we multiplied by our own heat capacities. For 19 oxide and nitride films the median was 0.8 too, but that range was 0.5 to 1.6, and it predicted the changes between one laboratory's films no better than assuming none. In–Zn and In–Ga–Zn oxides read 0.45 to 0.75, and no oxide of Hf or Zr could be checked. Other temperatures are nearly unchecked, and the cold values can be much lower still, as Si₃N₄'s was at 100 K.", "numerical_tests": "In tests on three to fourteen oxide cells each, other k-points, a higher cutoff or HSE06 moved the value at 300 K by under 2%. Twice the atoms moved Al₂O₃'s by 2%, and SiO₂'s by −1 ± 8%. VASP's force constants, with our own sum, agreed within 3% in two cells.", "cautions": ["Some of these results are doubtful; see the notes after them."], "at_300_k_w_per_m_k": 0.927, "its_standard_error_over_the_cells": 0.03, "by_cell_at_300_k_w_per_m_k": {"1": 0.943, "2": 0.903, "3": 0.862, "4": 1.04, "5": 0.879, "6": 0.936}, "thermal_diffusivity_at_300_k_mm2_per_s": 0.371, "by_temperature_w_per_m_k": {"100 K": 0.443, "150 K": 0.627, "200 K": 0.761, "250 K": 0.858, "300 K": 0.927, "400 K": 1.01, "500 K": 1.06, "600 K": 1.09}, "notes_on_the_results": {"cautions": ["In cells 3 and 5, some interpolated modes away from Γ are imaginary, and are left out."]}}, "minimum_thermal_conductivity": {"method": "Cahill and Pohl's formula, for comparison, with the speeds of sound from Voigt's averages of VASP's r²SCAN+rVV10 elastic constants. For those a learned potential proposed how the ions follow a strain.", "known_error": "For about 75 oxides and nitrides, the value at 300 K was a median 1.0 times the measured one, and 0.7 to 1.6 for eight in ten. Such cells' Young's moduli average about a fifth under the measured ones, so the speeds are probably a tenth low.", "longitudinal_and_transverse_speeds_km_per_s": [5.08, 2.61], "at_300_k_w_per_m_k": 0.94, "at_high_temperature_w_per_m_k": 1.1}, "thermodynamics": {"method": "Our harmonic sums over the same r²SCAN+rVV10 modes of our DFT code, at constant volume.", "known_error": "They weren't checked against measurements. They leave out anharmonicity, expansion, the glass transition and the configurational entropy.", "heat_capacity_j_per_g_k": {"100 K": 0.146, "150 K": 0.225, "200 K": 0.287, "250 K": 0.334, "300 K": 0.367, "400 K": 0.411, "500 K": 0.435, "600 K": 0.45}, "vibrational_entropy_at_300_k_j_per_k_and_mole_of_atoms": 19.3, "zero_point_energy_mev_per_atom": 69.5}, "vibrations": {"method": "Our sums over the same harmonic r²SCAN+rVV10 modes and Allen–Feldman diffusivities of our DFT code, with the cells pooled. A participation ratio is 1 where all atoms share a mode's energy equally.", "known_error": "They weren't checked against measurements. In four cells of various glasses, VASP's wavenumbers agreed within about 5 cm⁻¹ (root mean square). So small a cell describes the lowest band poorly, and overstates a localised mode's participation ratio.", "columns": ["per cent of the modes", "their mean diffusivity in mm²/s", "per cent of the conductivity at 300 K", "their mean participation ratio at Γ", "per cent of the infrared intensity at Γ, by the Born charges of every cell"], "by_wavenumber_per_cm": {"0 to 50": [1.5, 0.941, 5.2, 0.18, 0.2], "50 to 100": [6.4, 0.55, 12.4, 0.24, 0.8], "100 to 150": [8.7, 0.437, 13.3, 0.29, 1.5], "150 to 200": [8.9, 0.413, 12.4, 0.37, 3.6], "200 to 250": [9.0, 0.368, 10.8, 0.39, 6.1], "250 to 300": [8.6, 0.338, 9.0, 0.41, 10.5], "300 to 350": [7.6, 0.312, 7.0, 0.41, 12.1], "350 to 400": [7.3, 0.311, 6.3, 0.39, 13.1], "400 to 450": [7.2, 0.296, 5.5, 0.36, 12.7], "450 to 500": [6.7, 0.299, 4.8, 0.34, 10.2], "500 to 550": [6.1, 0.286, 3.8, 0.3, 8.6], "550 to 600": [5.3, 0.275, 2.9, 0.28, 5.9], "600 to 650": [4.1, 0.298, 2.2, 0.28, 4.6], "650 to 700": [3.3, 0.287, 1.5, 0.26, 3.6], "700 to 750": [2.9, 0.324, 1.3, 0.26, 2.1], "750 to 800": [2.7, 0.291, 1.0, 0.2, 2.0], "800 to 850": [2.0, 0.18, 0.4, 0.12, 1.2], "850 to 900": [1.4, 0.127, 0.2, 0.08, 1.2], "900 to 950": [0.2, 0.036, 0.0, 0.06, 0.0], "950 to 1000": [0.1, 0.002, 0.0, 0.04, 0.0]}}, "dielectric_response": {"method": "Perturbation theory in r²SCAN+rVV10 by our DFT code, on a shifted 2×2×2 mesh, with the ions' part from the harmonic modes at Γ. One soft mode can dominate that part in a cell, so these are medians over every cell.", "known_error": "These weren't themselves checked against measurements. In 356 oxide cells both constants were a median 2% above those of a method in VASP, whose static constant erred by about 25% against measured oxides. That one was 1.6 to 1.8 times too high for five of nine films with much La or Zr, and only 0.4 to 0.6 of the four highest measured constants, those of Nb₂O₅, SrTa₂O₆, LaLuO₃ and a bismuth borate.", "electronic_dielectric_constant": 4.65, "static_dielectric_constant": 22.8, "mean_born_charges_e": {"Hf": 5.18, "O": -2.54, "Ta": 5.99, "Zr": 5.24}}, "run_times": ["r²SCAN+rVV10 relaxation, perturbation theory with a field and Allen–Feldman sums in our DFT code, 6 runs (100 to 103 atoms): 562 to 766 s each on 16 vCPUs (AMD EPYC)."]}